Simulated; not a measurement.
{"reaction": "[TeO(HO₂)₂(OH)₃]⁻ ⇌ [TeO₂(HO₂)₂(OH)₂]²⁻ + H⁺", "what": "Loss of a proton from Te(VI) with 2 × peroxide, at a net charge of −1", "ligand": {"name": "peroxide", "as_a_neutral_molecule": "H₂O₂", "SMILES_without_its_movable_protons,_and_with_its_donors_numbered": "[O-:1][O-:2]"}, "about": "An equilibrium in water at 25 °C and infinite dilution, of the sort that decides what wet etches, cleans and polishes dissolve and keep in solution. A complex here has one central atom, and is given in its lowest form found, with whatever number of bound waters that has. Ions and ligands are crossed to fill series, so many of these species would really precipitate, polymerise or react further, or form too slowly to be seen, and none of that is considered.", "series": ["Loss of a proton from M(VI) with 2 × peroxide, at a net charge of −1", "Loss of a proton from Te(VI) with 2 × L, at a net charge of −1", "Loss of a proton from Te(VI) with n × peroxide, at a net charge of −1", "Loss of a proton from Te(VI) with 2 × peroxide, at a net charge of q"], "method": {"solvent": "There are two models of the water, both inside a continuum. The fuller one gives each solute 12 explicit outer waters, beyond any that are bound to its centre. The other has no outer waters. The continuum has no hydrogen bonds, and hydrates small or highly charged ions too weakly, so without outer waters a reaction that neutralises charge is often too favourable by many powers of ten.", "structures": "The learned potential OrbMol-v2, with a cheap continuum and corrections from DFT, searched the number of bound waters, the donors, the protons' places, the shape and the conformation. The lowest forms were then relaxed in B3LYP-D4 by PySCF, in C-PCM water with SMD's radii, with def2-SVP on H to F, def2-TZVP on heavier atoms (less the main groups' f functions), and diffuse functions on N, chalcogens and halogens. They were ranked by their free energy in ωB97M-V, the main method, less 8 kJ/mol for each bound water, which is our estimate of its gain from outer waters. The lowest was given outer waters, as were any close second and any likely form with one or two more bound waters, which may last only among outer ones. The lowest of those was then taken, by that method and the potential's vibrations, or by DFT's own where those were in doubt. It's used in every method. The model with no outer waters uses the form from which that cluster was begun, which needn't be its own lowest. Except under its clusters, a species is described below as it is with no outer waters.", "outer_waters": "The learned potential searched about 250 arrangements of the outer waters on that form, and B3LYP-D4 relaxed the whole of the likeliest cluster in which the solute keeps its protons and ligands. Its vibrations are from one-sided differences of DFT's forces, less the potential's estimate of their anharmonic error. A solute X has the chemical potential of X(H₂O)₁₂, less that of (H₂O)₁₂ at a twelfth of the liquid's concentration. One minimum so stands for the liquid's many arrangements. Bound waters may come off as it relaxes, which leaves more than 12 outer ones, and those further ones are subtracted at water's own chemical potential. The solute's conformation isn't searched again among the waters, so it may keep an inner hydrogen bond that they would really open. A free ligand, or an ion with only water's ligands, usually has the mean of two or three independent searches. Any CCSD(T) value with outer waters is ωB97M-V's, plus what CCSD(T) changes in the reaction without them, in which each proton is for this counted as H₃O⁺ less H₂O. There is none if a species has another form among the waters.", "free_energies": "All methods share the terms for nuclear motion: a rigid rotor with B3LYP-D4's unscaled harmonic vibrations, from differences of its forces, with Grimme's free-rotor entropy for modes under about 100 cm⁻¹. Small imaginary wavenumbers, which waters' nearly free turns often give, count as real. The terms include the spin's multiplicity and the symmetry number, which for a complex and its clusters is that of its donors on the nearest ideal polyhedron, halved if it's chiral and its ligand isn't. A linear complex has the whole molecule's, if that is larger. Other forms, conformers and orbital degeneracy aren't counted. Solutes are at 1 mol/L, and water is the pure liquid.", "energies": "Final energies are single points by PySCF, in the def2-TZVPD basis with density fitting, in SMD's continuum of water at 25 °C, with SMD18's radii for Br and I and at least 2 Å for each metal. Elements past Kr have def2's scalar-relativistic core potentials, and there is no other relativity, no spin–orbit coupling and no counterpoise correction. The second continuum is C-PCM, with 1.2 times the van der Waals radii (1.32 Å for H, and at least 2.4 Å for metals) and no surface tensions. The values in a vacuum are on the same structures. There most ions with two or more negative charges don't bind their last electrons, which only the basis holds in. CCSD(T) is a composite estimate of its basis limit in a vacuum, with ωB97M-V's solvation energy added: Hartree–Fock in quadruple zeta, MP2's correlation extrapolated from triple and quadruple zeta (both by PySCF), and Psi4's DLPNO-CCSD(T) less its local MP2 in triple zeta, with its normal cut-offs, but for a tight one on pairs and looser ones on triples. The bases are jun-cc-pV(n+d)Z for H, B to F and Al to Cl, cc-pwCVnZ for the d block, and aug-cc-pwCVnZ less its highest diffuse shell for the heavier p block, with core potentials from Cu on. The d block's outer cores and the heavier p block's d shells are correlated, and other cores are frozen. On 14 small reactions of ours, the local approximation was 0.014 eV (0.6% of their mean size) from canonical CCSD(T) on average, and at most 0.04 eV (3%), and bound every complex a little too weakly.", "water": "With outer waters, a water molecule's chemical potential is the step from (H₂O)₁₂ to (H₂O)₁₃, by the means of about 16 searches of each. Without them, it's that of one molecule in the continuum, at 55.34 mol/L.", "protons": "With outer waters, the proton's chemical potential is calculated, as the step from (H₂O)₁₂ to H⁺(H₂O)₁₂. Without them it isn't calculated: its hydration free energy is −1112.5 kJ/mol, which Tissandier and colleagues derived from measurements (as given by Kelly, Cramer and Truhlar, J. Phys. Chem. B 111, 408).", "properties": "Charges, spins and Wiberg's bond orders are of ωB97M-V's orbitals in SMD, in intrinsic atomic orbitals that are built on the free atoms' Hartree–Fock orbitals. The frontier levels are that calculation's too, where the lowest empty one is often a diffuse state, and the dipole is about the centre of mass.", "tests": "Of 464 species that were searched again with twice the starts, 13 came out over 14 kJ/mol lower with outer waters, which is 2.5 powers of ten in a constant, and 13 as much higher. The largest fall was 25 kJ/mol. Of 925 searches of outer waters on ions that had several, 1 ended over 25 kJ/mol above their middle one, or the lower of two. Such a stray is left out, but wouldn't be noticed in a complex with a ligand, which nearly always has only one. In 189 reactions with no outer waters, ωB97M-V/def2-QZVPPD was 2.9 kJ/mol from the main method on average (4.2% of their free energies' mean size). In 189 reactions with no outer waters, ωB97M-V by Psi4 was 0.9 kJ/mol from the main method on average (1.3% of their free energies' mean size).", "runs": "The runs below include those on rival forms, whose warnings needn't apply to the forms that are used."}, "results": [{"model": "with 12 outer waters", "equation": "[TeO(HO₂)₂(OH)₃]⁻ ⇌ [TeO₂(HO₂)₂(OH)₂]²⁻ + H⁺", "known_error": "Against 183 pKa values of complexes and oxoacids that were measured, or follow from measured constants, ωB97M-V's values with 12 outer waters were 1.6 powers of ten off on average (26% of their mean size), with a mean error of −0.3. The other methods' average misses were: PBE0-D3(BJ) 2.2, r²SCAN-D4 2.6, CCSD(T) 2.1 (on 81). Between like-charged cases that differ only in the ion or the ligand, the 1548 changes were off by 55% of their measured mean size, and 90% of the 1221 of a power of ten or more had the right sign. Within one oxidation state, the 563 changes were off by 80% of their measured mean size, and 85% of the 362 of a power of ten or more had the right sign. The check of ωB97M-V, whose marks were 2 powers of ten, 50% and 85%, was missed. For the 29 with this case's charges, the mean error was +0.0, with a standard deviation of 1.6. For the 2 with this ion, the mean error was −0.5. Too few have this ligand to give an error for those.", "scatter": "Independent searches of one solute's outer waters scatter by about 6 kJ/mol, which here is a standard deviation of about 1.4 in the value.", "pKa": {"ωB97M-V": 9.4, "PBE0-D3(BJ)": 8.4, "r²SCAN-D4": 8.2, "CCSD(T)": 9.1}, "agreement": "The 4 methods agree in sign, and span 1.2, or 13% of ωB97M-V's value. They share the structures and the model of the water, whose errors aren't in that spread."}, {"model": "with no outer waters", "equation": "[TeO(HO₂)₂(OH)₃]⁻ ⇌ [TeO₂(HO₂)₂(OH)₂]²⁻ + H⁺", "known_error": "Against 184 pKa values of complexes and oxoacids that were measured, or follow from measured constants, ωB97M-V's values with no outer waters were 3.7 powers of ten off on average (61% of their mean size), with a mean error of −1.6. The other methods' average misses were: PBE0-D3(BJ) 3.7, r²SCAN-D4 3.6, LC-ωPBE-D3(BJ) 3.8, CCSD(T) 4.3 (on 98). Between like-charged cases that differ only in the ion or the ligand, the 1583 changes were off by 91% of their measured mean size, and 87% of the 1256 of a power of ten or more had the right sign. Within one oxidation state, the 564 changes were off by 118% of their measured mean size, and 85% of the 363 of a power of ten or more had the right sign. The check of ωB97M-V, whose marks were 2 powers of ten, 50% and 85%, was missed. For the 29 with this case's charges, the mean error was +2.8, with a standard deviation of 2.9. For the 2 with this ion, the mean error was +1.6. Too few have this ligand to give an error for those.", "pKa": {"ωB97M-V": 9.2, "PBE0-D3(BJ)": 11.8, "r²SCAN-D4": 10.8, "LC-ωPBE-D3(BJ)": 11.7, "CCSD(T)": 10.5}, "agreement": "The 5 methods agree in sign, and span 2.6, or 28% of ωB97M-V's value. They share the structures and the model of the water, whose errors aren't in that spread.", "in_another_continuum": {"ωB97M-V in C-PCM": 11.7}}], "free_energy's_parts_kJ_per_mol": {"ωB97M-V energy in a vacuum": 1774.4, "ωB97M-V SMD solvation": -563.1, "the protons' cited hydration": -1112.5, "B3LYP-D4 nuclear motion, with spin and symmetry": -46.5, "total with no outer waters": 52.3, "ωB97M-V change to the model with outer waters": 1.2, "total with 12 outer waters": 53.5}, "species": [{"species": "[TeO(HO₂)₂(OH)₃]⁻", "spin": "singlet", "coordination_number": 6, "shape": "octahedral", "opposite_each_other": ["O and OH", "O of HO₂ and OH", "O of HO₂ and OH"], "bonds_to_the_centre": [{"donor": "O of HO₂", "B3LYP-D4_lengths_Å": [2.074, 2.081], "ωB97M-V_bond_orders": [0.48, 0.48]}, {"donor": "O", "B3LYP-D4_lengths_Å": [1.865], "ωB97M-V_bond_orders": [0.89]}, {"donor": "OH", "B3LYP-D4_lengths_Å": [1.982, 1.983, 1.988], "ωB97M-V_bond_orders": [0.58, 0.6, 0.58]}], "ωB97M-V_charges_e": {"Te": 2.73, "HO₂, on average": -0.58, "O": -1.09, "OH, on average": -0.49}, "the_ligands'_movable_protons_are_on": {"O": 2}, "most_positive_proton": {"on": "O", "ωB97M-V_charge_e": 0.425, "B3LYP-D4_bond_length_Å": 0.977}, "ωB97M-V_levels_eV": {"highest filled": -9.619, "lowest empty": -0.285}, "ωB97M-V_dipole_D": 7.84, "ωB97M-V_SMD_solvation_energy_kJ_per_mol": -304.9, "CCSD_T1_diagnostic": 0.0167, "B3LYP-D4_zero_point_energy_kJ_per_mol": 201.3, "symmetry_number": 1, "searched": {"relaxations by the learned potential": 528, "constitutions ranked by DFT": 58, "forms that DFT began to relax": 18}, "B3LYP-D4_atoms_Å": "Te 0.000 0.000 0.000; O -2.213 1.768 0.723; O -0.931 1.357 1.263; O 0.052 -2.152 2.016; O -0.859 -1.548 1.094; O -1.502 0.007 -1.106; O 1.023 1.461 -0.866; O 1.441 0.126 1.357; O 0.988 -1.382 -1.032; H -2.291 1.185 -0.087; H 0.451 -2.874 1.494; H 0.552 1.717 -1.679; H 1.328 -0.640 1.957; H 1.946 -1.251 -0.917", "its_clusters_with_outer_waters": [{"hydrogen_bonds_given_to_the_outer_waters": 3, "hydrogen_bonds_taken_from_them": 7, "ωB97M-V_charge_on_them_e": -0.14, "B3LYP-D4_bonds_to_the_centre_Å": {"O of HO₂": [2.07, 2.074], "O": [1.883], "OH": [1.962, 1.972, 1.988]}, "ωB97M-V_chemical_potential_less_that_with_no_outer_waters_kJ_per_mol": -7.5}], "the_first_cluster's_B3LYP-D4_atoms_Å": "Te 0.000 0.000 0.000; O -1.906 1.979 0.980; O -0.755 1.250 1.467; O 0.059 -2.612 1.341; O -0.824 -1.506 1.164; O -1.628 0.194 -0.925; O 0.970 1.504 -0.830; O 1.592 -0.060 1.189; O 0.734 -1.330 -1.240; H -2.177 1.429 0.189; H -0.245 -3.224 0.603; H 0.591 1.744 -1.730; H 1.598 -0.913 1.660; H 1.717 -1.485 -1.100; O 3.545 0.960 -1.777; H 3.298 1.026 -2.726; H 2.703 1.183 -1.321; O -3.506 -1.737 -3.989; H -3.117 -2.365 -4.616; H -2.871 -0.978 -3.962; O 0.159 2.339 -3.235; H -0.606 1.774 -3.488; H -0.192 3.249 -3.066; O -0.778 4.774 -2.442; H -0.235 5.540 -2.682; H -0.556 4.582 -1.494; O -1.539 -0.920 3.807; H -1.695 -1.807 4.162; H -1.288 -1.073 2.870; O -1.661 0.283 -3.626; H -0.862 -0.245 -3.875; H -1.658 0.243 -2.633; O -0.998 -4.067 -0.616; H -0.379 -4.157 -1.356; H -1.686 -3.418 -0.932; O -2.871 -2.237 -1.294; H -2.436 -1.367 -1.112; H -3.128 -2.182 -2.241; O 0.685 -1.122 -4.003; H 1.327 -0.408 -4.205; H 0.722 -1.211 -3.024; O 3.374 -1.661 -1.093; H 3.563 -0.731 -1.387; H 3.659 -2.224 -1.828; O -0.133 3.974 0.091; H 0.452 3.227 -0.152; H -0.920 3.499 0.430; O 2.349 1.137 -4.301; H 1.602 1.726 -4.029; H 2.687 1.497 -5.135"}, {"species": "[TeO₂(HO₂)₂(OH)₂]²⁻", "spin": "singlet", "coordination_number": 6, "shape": "octahedral", "opposite_each_other": ["O and O", "O of HO₂ and OH", "O of HO₂ and OH"], "bonds_to_the_centre": [{"donor": "O of HO₂", "B3LYP-D4_lengths_Å": [2.102, 2.103], "ωB97M-V_bond_orders": [0.44, 0.44]}, {"donor": "O", "B3LYP-D4_lengths_Å": [1.88, 1.88], "ωB97M-V_bond_orders": [0.84, 0.84]}, {"donor": "OH", "B3LYP-D4_lengths_Å": [2.012, 2.012], "ωB97M-V_bond_orders": [0.54, 0.54]}], "ωB97M-V_charges_e": {"Te": 2.71, "HO₂, on average": -0.71, "OH, on average": -0.54, "O, on average": -1.11}, "the_ligands'_movable_protons_are_on": {"O": 2}, "most_positive_proton": {"on": "O", "ωB97M-V_charge_e": 0.399, "B3LYP-D4_bond_length_Å": 0.973}, "ωB97M-V_levels_eV": {"highest filled": -9.168, "lowest empty": 0.239}, "ωB97M-V_dipole_D": 5.43, "ωB97M-V_SMD_solvation_energy_kJ_per_mol": -868.0, "CCSD_T1_diagnostic": 0.0174, "B3LYP-D4_zero_point_energy_kJ_per_mol": 169.9, "symmetry_number": 2, "searched": {"relaxations by the learned potential": 176, "constitutions ranked by DFT": 22, "forms that DFT began to relax": 9}, "B3LYP-D4_harmonic_wavenumbers_cm⁻¹": "38 67 154 168 172 203 206 223 256 263 264 301 315 336 345 484 498 500 516 595 629 660 704 916 918 952 973 1505 1518 3110 3118 3746 3749", "B3LYP-D4_atoms_Å": "Te 0.000 0.000 0.000; O -0.474 1.006 1.784; O -1.659 1.835 1.615; O 2.607 1.390 -0.101; O 1.241 1.604 -0.556; O -1.154 -1.546 0.572; O 0.428 -0.928 -1.733; O -1.395 0.953 -0.824; O 1.467 -0.716 0.933; H -1.827 1.718 0.632; H 2.495 0.545 0.429; H -2.034 -1.432 0.171; H 1.154 -1.555 -1.568", "its_clusters_with_outer_waters": [{"hydrogen_bonds_given_to_the_outer_waters": 2, "hydrogen_bonds_taken_from_them": 10, "ωB97M-V_charge_on_them_e": -0.5, "B3LYP-D4_bonds_to_the_centre_Å": {"O of HO₂": [2.107, 2.122], "O": [1.89, 1.893], "OH": [1.971, 1.989]}, "ωB97M-V_chemical_potential_less_that_with_no_outer_waters_kJ_per_mol": -13.4}], "the_first_cluster's_B3LYP-D4_atoms_Å": "Te 0.000 0.000 0.000; O -0.532 0.741 1.915; O -1.707 1.588 1.849; O 2.426 1.699 0.015; O 1.036 1.793 -0.388; O -0.934 -1.710 0.396; O 0.501 -0.599 -1.810; O -1.538 0.908 -0.627; O 1.583 -0.597 0.842; H -1.916 1.530 0.864; H 2.437 0.789 0.443; H -1.905 -1.597 0.229; H 0.822 -1.542 -1.798; O 0.444 -2.553 4.473; H 1.080 -1.860 4.150; H 0.973 -3.134 5.039; O 2.231 -3.196 0.732; H 1.456 -3.572 1.214; H 2.028 -2.221 0.737; O 3.954 -2.828 2.962; H 3.476 -2.042 3.295; H 3.439 -3.066 2.159; O 2.141 -0.696 3.453; H 1.880 -0.660 2.493; H 1.923 0.208 3.775; O 1.347 -3.195 -1.858; H 2.095 -3.309 -2.463; H 1.729 -3.307 -0.950; O 1.115 1.847 3.851; H 1.668 2.488 3.349; H 0.489 1.511 3.169; O -0.131 3.909 0.925; H -0.767 3.425 1.483; H 0.307 3.175 0.428; O -3.554 -0.917 -0.095; H -3.762 -0.685 0.838; H -3.001 -0.161 -0.404; O -1.732 3.463 -1.538; H -1.287 3.926 -0.805; H -1.623 2.514 -1.282; O -0.143 -3.777 2.045; H -0.496 -3.031 1.509; H 0.036 -3.383 2.931; O -3.733 -0.158 2.600; H -3.033 0.519 2.450; H -4.512 0.347 2.878; O 2.438 3.607 2.109; H 2.587 2.936 1.406; H 1.569 3.979 1.851"}], "run_times": ["a search by a learned potential (OrbMol-v2, with a cheap continuum), with single points by B3LYP-D4 in C-PCM water in PySCF, 2 runs (3 to 17 atoms): 18 to 188 s each on 8 vCPUs (AMD EPYC).", "relaxation of the likeliest forms by B3LYP-D4 in C-PCM water, in PySCF, 4 runs (13 to 17 atoms): 60 to 965 s each on 8 vCPUs (AMD EPYC, Intel Xeon).", "a search by a learned potential (OrbMol-v2, with a cheap continuum), with single points and forces by B3LYP-D4 in C-PCM water in PySCF, 3 runs (14 to 17 atoms): 349 to 446 s each on 8 vCPUs (AMD EPYC, Intel Xeon).", "relaxation of the likeliest forms by B3LYP-D4 in C-PCM water, in PySCF (3 atoms): 17 s on 4 vCPUs (AMD EPYC).", "vibrations by B3LYP-D4 in C-PCM water, in PySCF (3 atoms): 5 s on 4 vCPUs (AMD EPYC).", "def2-TZVPD single points in PySCF, in four functionals in SMD water, and in ωB97M-V also in C-PCM and a vacuum, 9 runs (3 to 14 atoms): 11 to 475 s each on 4 vCPUs (AMD EPYC, Intel Xeon).", "vibrations by B3LYP-D4 in C-PCM water, in PySCF, 2 runs (13 to 14 atoms): 167 to 175 s each on 16 vCPUs (AMD EPYC).", "a search of outer waters by a learned potential (OrbMol-v2, with a cheap continuum), 2 runs (49 to 50 atoms): 712 to 921 s each on 32 vCPUs (AMD EPYC, Intel Xeon).", "relaxation with outer waters by B3LYP-D4 in C-PCM water, in PySCF, 2 runs (49 to 50 atoms): 771 to 848 s each on 16 vCPUs (AMD EPYC, Intel Xeon).", "vibrations with outer waters by B3LYP-D4 in C-PCM water, in PySCF, 4 runs (49 to 50 atoms): 1,560 to 2,003 s each on 32 vCPUs (AMD EPYC, Intel Xeon).", "def2-TZVPD single points in PySCF, in three functionals in SMD water, 2 runs (49 to 50 atoms): 1,409 to 1,564 s each on 16 vCPUs (AMD EPYC, Intel Xeon)."]}